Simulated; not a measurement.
{"material": "In₂Se₃-oct on HfSeS", "family": "stacked monolayers of unlike semiconductors", "design": {"first": "HfSeS", "second": "In2Se3-oct"}, "what": "The band offsets of one monolayer on another. The barrier for an electron is the second sheet's conduction edge less the first's, and for a hole the first's valence edge less the second's. Where a sheet's two faces are of different elements, the one named last faces the other sheet. A polar sheet's free structure may be given either way up. No sheet's stability was tested. Structures are Cartesian, in Å.", "method": "Each free sheet is relaxed in r²SCAN+rVV10 within its structure type, after a rough relaxation in PBEsol. Its band edges against the vacuum are HSE06's, with r²SCAN's shift by spin–orbit coupling. A slightly strained common cell, relaxed in r²SCAN+rVV10, adds the dipole that joining makes. It stands for a twisted or incommensurate stack, on which the spacing and binding depend. The sheets' mixing of states and screening of each other are left out, as are excitons, and an alloy is one ordered cell. All is in VASP, without spin polarisation.", "check_against_measurements": {"summary": "No barrier for electrons was scored against a measurement in this family. Five between dichalcogenides of Mo, W or Pt were missed by 0.07 eV on average (Baranowski 2017, Li 2021, Catanzaro 2023, Zhao 2024, Zhang 2025). The one that was found for another sheet, from MoS₂ into BN, is converted from two measurements for holes that disagree (Xing 2020, Huberich 2026), and the calculation is 1.3 eV under their mean. The barrier for holes failed its check, mostly through doubtful measurements that it missed by up to 2.8 eV, as from WSe₂ into SnS₂ (Zribi 2019). It was 0.4 to 0.5 eV too small into BN from three dichalcogenides (Ulstrup 2019, Sushko 2020, Magorrian 2022), and 0.4 too large from MoSe₂ into PbI₂ (Xiao 2020). From WS₂ into GaS it is 0.97 eV, against 0.58 for stoichiometric GaS and 0.92 for a sulphur-poor film (Lu 2021). The least change below is a guess from those misses. No binding energy was checked.", "properties": {"barrier for electrons": {"bar": "unchecked", "least_change_taken_as_resolved": "0.6 eV"}}, "failed": {"barrier for holes": "an error in a change of 1.12 eV, against a bar of 0.35 and 1.07 for predicting no change, mostly through three doubtful measurements among nine"}}, "first": {"name": "HfSeS", "formula": "HfSeS", "structure_type": "octahedra, like CdI₂", "edges_against_the_facing_vacuum_eV": {"r2SCAN": {"valence": -6.076, "conduction": -4.917}, "HSE06": {"valence": -6.325, "conduction": -4.769}, "HSE06_with_spin_orbit_shift": {"valence": -6.178, "conduction": -4.767}}, "edges_in_this_cell's_zone": ["Γ", "M"], "gap_eV": 1.411, "least_direct_gap_eV": 2.289, "vacuum_rise_from_far_to_facing_side_eV": -0.069, "before_relaxing": {"symbols": ["S", "Hf", "Se"], "cell": [[3.6465, 0.0, 0.0], [-1.82325, 3.157962, 0.0], [0.0, 0.0, 17.129279]], "positions": [[-0.0, 2.105308, 7.0], [0.0, 0.0, 8.438812], [1.82325, 1.052654, 10.129279]]}, "relaxed": {"symbols": ["S", "Hf", "Se"], "cell": [[3.689182, 0.0, 0.0], [-1.844591, 3.194925, 0.0], [0.0, 0.0, 16.992775]], "positions": [[-0.0, 2.12995, 7.0], [-0.0, 0.0, 8.385896], [1.844591, 1.064975, 9.992775]]}}, "second": {"name": "In2Se3-oct", "formula": "In2Se3", "structure_type": "the polar α form, whose octahedral In is nearer the other sheet for oct, and whose tetrahedral In for tet", "edges_against_the_facing_vacuum_eV": {"r2SCAN": {"valence": -6.705, "conduction": -5.499}, "HSE06": {"valence": -6.989, "conduction": -5.432}, "HSE06_with_spin_orbit_shift": {"valence": -6.934, "conduction": -5.43}}, "edges_in_this_cell's_zone": ["Γ", "Γ"], "gap_eV": 1.504, "least_direct_gap_eV": 1.504, "vacuum_rise_from_far_to_facing_side_eV": 1.433, "before_relaxing": {"symbols": ["Se", "In", "Se", "In", "Se"], "cell": [[4.0348, 0.0, 0.0], [-2.0174, 3.494239, 0.0], [0.0, 0.0, 20.217328]], "positions": [[0.0, 0.0, 7.0], [0.0, 2.329493, 8.199109], [0.0, 2.329493, 10.819109], [2.0174, 1.164746, 12.018218], [0.0, 0.0, 13.217328]]}, "relaxed": {"symbols": ["Se", "In", "Se", "In", "Se"], "cell": [[4.032916, 0.0, 0.0], [-2.016458, 3.492607, 0.0], [0.0, 0.0, 20.744168]], "positions": [[0.0, 0.0, 7.0], [-0.0, 2.328405, 8.237844], [-0.0, 2.328405, 10.748834], [2.016458, 1.164202, 12.42927], [0.0, 0.0, 13.744168]]}}, "alignment": "type II, with electrons in In₂Se₃-oct and holes in HfSeS, 0.75 eV apart", "barriers_from_first_into_second_eV": {"electron": -0.657, "hole": 0.75}, "stack": {"principal_strains": [[-0.0178, -0.0178], [0.0188, 0.0188]], "spacing_A": 3.376, "rigid_binding_meV_per_A2": 13.27, "rise_of_second_sheet_by_the_dipole_eV": 0.006, "before_relaxing": {"symbols": ["S", "Hf", "Se", "S", "Hf", "Se", "S", "Hf", "Se", "S", "Hf", "Se", "S", "Hf", "Se", "S", "Hf", "Se", "S", "Hf", "Se", "S", "Hf", "Se", "S", "Hf", "Se", "Se", "In", "Se", "In", "Se", "Se", "In", "Se", "In", "Se", "Se", "In", "Se", "In", "Se", "Se", "In", "Se", "In", "Se", "Se", "In", "Se", "In", "Se", "Se", "In", "Se", "In", "Se", "Se", "In", "Se", "In", "Se"], "cell": [[10.870635, 0.0, 0.0], [-5.435318, 9.414246, 0.0], [0.0, 0.0, 27.075943]], "positions": [[-0.0, 2.092055, 9.992775], [0.0, 0.0, 8.606879], [1.811772, 1.046027, 7.0], [-1.811773, 5.230137, 9.992775], [-1.811773, 3.138082, 8.606879], [-0.0, 4.18411, 7.0], [-3.623545, 8.368219, 9.992775], [-3.623545, 6.276164, 8.606879], [-1.811773, 7.322192, 7.0], [3.623545, 2.092055, 9.992775], [3.623545, 0.0, 8.606879], [5.435317, 1.046027, 7.0], [1.811772, 5.230137, 9.992775], [1.811772, 3.138082, 8.606879], [3.623545, 4.18411, 7.0], [-0.0, 8.368219, 9.992775], [-0.0, 6.276164, 8.606879], [1.811772, 7.322192, 7.0], [7.24709, 2.092055, 9.992775], [7.24709, 0.0, 8.606879], [9.058862, 1.046027, 7.0], [5.435317, 5.230137, 9.992775], [5.435317, 3.138082, 8.606879], [7.24709, 4.18411, 7.0], [3.623545, 8.368219, 9.992775], [3.623545, 6.276164, 8.606879], [5.435317, 7.322192, 7.0], [7.298265, 1.514892, 20.075943], [4.968843, 1.066595, 18.838099], [4.968843, 1.066595, 16.327109], [5.745318, 3.308082, 14.646673], [7.298265, 1.514892, 13.331775], [6.521791, 5.549569, 20.075943], [4.192369, 5.101272, 18.838099], [4.192369, 5.101272, 16.327109], [4.968844, 7.342759, 14.646673], [6.521791, 5.549569, 13.331775], [3.415896, 2.859785, 20.075943], [1.086474, 2.411487, 18.838099], [1.086474, 2.411487, 16.327109], [1.862948, 4.652975, 14.646673], [3.415896, 2.859785, 13.331775], [0.31, 0.17, 20.075943], [3.415895, 9.135949, 18.838099], [3.415895, 9.135949, 16.327109], [9.627687, 1.96319, 14.646673], [0.31, 0.17, 13.331775], [2.639422, 6.894462, 20.075943], [0.309999, 6.446164, 18.838099], [0.309999, 6.446164, 16.327109], [1.086474, 8.687652, 14.646673], [2.639422, 6.894462, 13.331775], [-0.466474, 4.204677, 20.075943], [8.074739, 3.75638, 18.838099], [8.074739, 3.75638, 16.327109], [-2.019422, 5.997867, 14.646673], [-0.466474, 4.204677, 13.331775], [-1.242948, 8.239354, 20.075943], [-3.57237, 7.791057, 18.838099], [-3.57237, 7.791057, 16.327109], [2.639422, 0.618298, 14.646673], [-1.242948, 8.239354, 13.331775]]}, "relaxed": {"symbols": ["S", "Hf", "Se", "S", "Hf", "Se", "S", "Hf", "Se", "S", "Hf", "Se", "S", "Hf", "Se", "S", "Hf", "Se", "S", "Hf", "Se", "S", "Hf", "Se", "S", "Hf", "Se", "Se", "In", "Se", "In", "Se", "Se", "In", "Se", "In", "Se", "Se", "In", "Se", "In", "Se", "Se", "In", "Se", "In", "Se", "Se", "In", "Se", "In", "Se", "Se", "In", "Se", "In", "Se", "Se", "In", "Se", "In", "Se"], "cell": [[10.870635, 0.0, 0.0], [-5.435318, 9.414246, 0.0], [0.0, 0.0, 27.095199]], "positions": [[-0.001015, 2.093422, 10.062554], [0.001126, 0.000473, 8.642225], [1.809438, 1.043938, 7.006111], [-1.812996, 5.234179, 10.061883], [9.061284, 3.141756, 8.63686], [0.001005, 4.186827, 7.005231], [-3.62186, 8.365965, 10.062098], [-3.624375, 6.276593, 8.640834], [-1.810283, 7.318267, 7.006232], [3.625741, 2.083086, 10.038971], [3.624903, -0.004427, 8.634696], [5.436104, 1.042028, 7.0], [1.809001, 5.226146, 10.064798], [1.810114, 3.137067, 8.639978], [3.617368, 4.186186, 7.00277], [0.007668, 8.368075, 10.052162], [0.000929, 6.275514, 8.645436], [1.811265, 7.31882, 7.005472], [7.246983, 2.098663, 10.032278], [7.249814, -0.000477, 8.633239], [9.064106, 1.047074, 7.005031], [5.425077, 5.226484, 10.048651], [5.433187, 3.138686, 8.626837], [7.249268, 4.189394, 7.002348], [3.625568, 8.37263, 10.060925], [3.620482, 6.276564, 8.641071], [5.43434, 7.323028, 7.009277], [7.297063, 1.514252, 20.092399], [4.966009, 1.066605, 18.89625], [4.96843, 1.066611, 16.377996], [5.74716, 3.312253, 14.719421], [7.299318, 1.505046, 13.446781], [6.521389, 5.548912, 20.093737], [4.191751, 5.102069, 18.896534], [4.193249, 5.103474, 16.378114], [4.968457, 7.345591, 14.712067], [6.533766, 5.550395, 13.432114], [3.414658, 2.860187, 20.092525], [1.084732, 2.410468, 18.896612], [1.087251, 2.411788, 16.37765], [1.860424, 4.659093, 14.713859], [3.416715, 2.872268, 13.441457], [0.309165, 0.170083, 20.095199], [3.41562, 9.135453, 18.89641], [3.417151, 9.135617, 16.37878], [9.635496, 1.963339, 14.714214], [0.309559, 0.169667, 13.420241], [2.637631, 6.893761, 20.09296], [0.308089, 6.446624, 18.897003], [0.310068, 6.446332, 16.376179], [1.084453, 8.681477, 14.71579], [2.638974, 6.894135, 13.421352], [-0.467156, 4.204664, 20.092204], [8.073115, 3.756121, 18.896359], [8.07658, 3.756041, 16.377652], [-2.015292, 5.995836, 14.7136], [-0.461276, 4.202534, 13.420473], [-1.243949, 8.238642, 20.092926], [-3.575564, 7.791557, 18.89713], [-3.572923, 7.791419, 16.379091], [2.636554, 0.6175, 14.714553], [-1.251395, 8.239293, 13.427918]]}}, "run_times": ["r²SCAN+rVV10 relaxation of a free sheet in VASP, on 9×9 k-points (3 atoms): 1,118 s on 16 vCPUs (AMD EPYC).", "r²SCAN and HSE06 bands of a free sheet in VASP, on 12×12 k-points, 2 runs (3 to 5 atoms): 145 to 525 s each on 16 vCPUs (Intel Xeon).", "r²SCAN bands of a free sheet with spin–orbit coupling in VASP, on 24×24 k-points, 2 runs (3 to 5 atoms): 318 to 746 s each on 16 vCPUs (AMD EPYC, Intel Xeon).", "r²SCAN+rVV10 relaxation of a free sheet in VASP, on 8×8 k-points (5 atoms): 721 s on 16 vCPUs (AMD EPYC).", "r²SCAN+rVV10 search for the stack's spacing in VASP, on 2×2 k-points (62 atoms): 954 s on 60 vCPUs (AMD EPYC).", "r²SCAN+rVV10 relaxation of the stack in VASP, on 2×2 k-points (62 atoms): 2,758 s on 60 vCPUs (Intel Xeon).", "r²SCAN+rVV10 energy and dipole of the stack in VASP, on 2×2 k-points (62 atoms): 305 s on 60 vCPUs (Intel Xeon).", "r²SCAN+rVV10 energy and dipole of the stack's lower sheet in VASP, on 2×2 k-points (27 atoms): 300 s on 60 vCPUs (AMD EPYC).", "r²SCAN+rVV10 energy and dipole of the stack's upper sheet in VASP, on 2×2 k-points (35 atoms): 158 s on 60 vCPUs (Intel Xeon)."]}